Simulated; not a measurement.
{"formula": "K3MgNp2O9", "space_group": "P3m1", "property": "altermagnetism and spin splitting", "method": {"name": "r²SCAN+U (U = 1 eV on Np)", "program": "dft", "known_error": "Its classing of a given order agreed with a second analysis for all 137 antiferromagnets in our tests, so it is as sure as the calculated order and structure."}, "notes": ["These values belong to the calculated collinear order, which may well not be the real one, and another order would have others.", "The values leave out spin–orbit coupling.", "The remaining notes are on the crystal's structure and ground state.", "The moments on neptunium are the spins alone, without the orbital moment, which opposes the spin and is usually as large or larger. The real moments on neptunium, and their order, may be quite different, or they may vanish.", "With spin–orbit coupling a gap in r²SCAN+U is usually too narrow, so it needn't be nearer the real one than the gap without.", "r²SCAN+U can choose the wrong magnetic order, or give one to a crystal that really has none.", "With a U, an order of the f orbitals can distort a crystal far more than it really does."], "caution": "The crystal's structure or ground state is in some doubt; see the notes after the results.", "structure": {"cell": {"a": 5.865, "c": 7.211}, "sites": [["K", "1a", 0, 0, 0], ["K", "1b", "1/3", "2/3", 0.3373], ["K", "1c", "2/3", "1/3", 0.6532], ["Mg", "1a", 0, 0, 0.4908], ["Np", "1b", "1/3", "2/3", 0.8204], ["Np", "1c", "2/3", "1/3", 0.1751], ["O", "3d", 0.1728, 0.8272, 0.6685], ["O", "3d", 0.4971, 0.5029, 0.9915], ["O", "3d", 0.8293, 0.1707, 0.326]], "relaxed_in": "r²SCAN+U (U = 1 eV on Np)", "starting_structure": "a calculated one from the Alexandria database"}, "values": {"is_altermagnet": false, "largest_spin_moment_within_a_sphere_μB": 1.01}, "ground_state": {"method": "r²SCAN+U", "program": "dft", "energy_above_hull_meV_per_atom": 64, "magnetic_order": "antiferromagnetic", "kind_of_order_is_decided_in_this_method": false}, "notes_on_the_results": {"notes": ["In the calculated order, spins are opposed in 2/3 of the Np2–Np2 pairs at 5.87 Å and in none at 7.21 Å. An element's sites are numbered as they come in the structure. The real crystal's pattern can be another.", "It isn't an altermagnet, since a translation takes one spin's atoms to the other's, which makes the two spins' bands the same at every k-point. None of the orders that were searched is one.", "The remaining notes are on the crystal's structure and ground state.", "The crystal's relaxation began in space group P-3m1 with 15 atoms in the primitive cell, and didn't keep that symmetry.", "The magnetic order is undecided, since the lowest states are too close to rank with confidence."]}}